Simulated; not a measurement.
{"material": "amorphous Al₀.₈Si₀.₂O₀.₆₄N₀.₆₄ on InGaAs₂", "family": "amorphous insulators on silicon, germanium and other cubic channels", "design": {"channel": "InGaAs2", "host": "Al", "guest": "Si", "share": 0.2, "nitrogen": 0.5}, "what": "one periodic stack of amorphous Al₀.₈Si₀.₂O₀.₆₄N₀.₆₄ and InGaAs₂(001), with two interfaces", "formula": "Al64Ga24In24As40N56O56Si16", "method": "A stack is periodic, with two abrupt interfaces on InGaAs₂(001), and has no native oxide, interlayer, hydrogen or fixed charge. Both of the channel's faces end in Ga and In. The insulator has just enough extra anions to take the electrons of the faces' cut bonds. The channel is an unstrained, ordered cell of eight atoms, and not a random alloy. The insulator was melted and quenched between the faces by the learned potential PET-MAD, with every mass set to 25 u, under restraints that keep the channel whole, its back bonds free of anions, the anions apart and the film unpolarised. Then r²SCAN relaxed it for up to about eight steps at one k-point, with the channel's inner planes held, and lined up the two sides by the potentials at their atoms. The insulator's edges are medians over 6 cells of the glass alone, which PET-MAD quenched and r²SCAN relaxed. They are from PBE0 with 1/ε∞ of exact exchange, in one snapshot of PET-MAD's zero-point and 300 K vibrations. The channel's edges are HSE06's at r²SCAN's lattice, with the valence edge raised as spin–orbit coupling raises r²SCAN's. The code is our DFT code, but for the channel's lattice and spin–orbit shift and the glass's ε∞, which are VASP's.", "check_against_measurements": {"summary": "This method failed its check, against internal photoemission from one group on 12 channels and photoemission from seven groups on silicon. Between channels, a change in the insulator's conduction edge over the channel's valence edge was 0.68 eV off (root mean square), where 0.5 was allowed and predicting no change gives 0.70. A change of insulator was 0.69 eV off for electrons, against 0.64, and 0.87 for holes, against 0.92. Without silica, both were about twice as far off as predicting no change. Against internal photoemission, the conduction edges of insulators other than silica lay 0.5 eV too low on silicon, on average, and 0.5 eV too high on germanium. Barriers for holes were 0.7 eV too high on average, and Al₂O₃'s and HfO₂'s on silicon 0.9 to 2.3 eV too high. Nine of the alloy channels weren't compared, SiGe among them. The channel's gap, which the barrier for electrons subtracts, is unchecked, as are the density, the permittivity and the bonds.", "properties": {}}, "caveats": ["The potential feels no long-range field, and it sets where the ions near the interface end up, and so the interface's dipole. Melting eight pairs again in r²SCAN moved their mean barriers by up to 0.7 eV, and the standard errors leave that out.", "A stack has a gap if r²SCAN gives it over 0.3 eV at its one k-point. The others are averaged in, and the mean is unsound if they are the majority.", "By our own rule, a cell is partly crystallised if its cations' strongest Bragg peak is over half a perfect crystal's. Glassy ones have 0.15 to 0.4 of it, and some lie between.", "The hybrid's gaps of these glasses can miss those of real films by about 2 eV either way. Silica's is 9.9 eV against a measured 8.9 (Afanas'ev and Stesmans, 2000)."], "against_photoemission": "This very pair wasn't compared. In the check's Al₂O₃ on InGaAs₂, the insulator's conduction edge over the channel's valence edge is 0.27 eV below one group's measured value, and the barrier for holes is 1.33 eV above what follows from that group's gap of the insulator. Nitrogen moves the valence edge, and this design may miss by another amount.", "this_stack": {"electron_barrier_ev": 2.305, "hole_barrier_ev": 2.289, "r2scan_gap_at_one_k_point_ev": 1.047}, "mean_of_all_stacks": {"electron_barrier_ev": 2.698, "hole_barrier_ev": 1.896, "percent_with_a_gap": 70.0}, "partly_crystallised": false, "strongest_bragg_peak_of_the_cations": 0.202, "mean_atom_of_the_channel_faces": {"bonds_to_insulator_anions": 1.812, "bonds_to_insulator_cations": 0.5, "bonds_along_the_face": 0.0, "share_with_under_four_bonds": 0.125}, "largest_force_left_ev_angstrom": 0.14, "quench_ps": 13.8, "structure_from_learned_potential": {"lattice_angstrom": [[11.782, 0.0, 0.0], [0.0, 11.782, 0.0], [0.0, 0.0, 32.502]], "sites_fractional": [["Ga", 0.0267, 0.0515, 0.4596], ["In", 0.2685, 0.2609, 0.4536], ["Ga", 0.9724, 0.4885, 0.4602], ["In", 0.2826, 0.7683, 0.4522], ["Ga", 0.4886, 0.9958, 0.4476], ["In", 0.7826, 0.2782, 0.4507], ["Ga", 0.5022, 0.4652, 0.4547], ["In", 0.7029, 0.706, 0.4328], ["As", 0.1161, 0.3862, 0.4127], ["As", 0.3768, 0.1234, 0.4047], ["As", 0.1147, 0.88, 0.415], ["As", 0.3865, 0.6086, 0.4107], ["As", 0.6145, 0.3524, 0.4056], ["As", 0.894, 0.1279, 0.4087], ["As", 0.6098, 0.8776, 0.4012], ["As", 0.8921, 0.6209, 0.4081], ["Ga", 0.0072, 0.2571, 0.3635], ["In", 0.2423, 0.9922, 0.3627], ["Ga", 0.0062, 0.7548, 0.3646], ["In", 0.2474, 0.5018, 0.3629], ["Ga", 0.4948, 0.2399, 0.3604], ["In", 0.755, 0.0019, 0.3621], ["Ga", 0.4934, 0.7428, 0.3615], ["In", 0.7471, 0.4935, 0.3631], ["As", 0.1151, 0.125, 0.3172], ["As", 0.385, 0.375, 0.3172], ["As", 0.1151, 0.625, 0.3172], ["As", 0.385, 0.875, 0.3172], ["As", 0.6151, 0.125, 0.3172], ["As", 0.885, 0.375, 0.3172], ["As", 0.6151, 0.625, 0.3172], ["As", 0.885, 0.875, 0.3172], ["Ga", 0.0, 0.0, 0.2719], ["In", 0.25, 0.25, 0.2719], ["Ga", 0.0, 0.5, 0.2719], ["In", 0.25, 0.75, 0.2719], ["Ga", 0.5, 0.0, 0.2719], ["In", 0.75, 0.25, 0.2719], ["Ga", 0.5, 0.5, 0.2719], ["In", 0.75, 0.75, 0.2719], ["As", 0.1151, 0.375, 0.2266], ["As", 0.385, 0.125, 0.2266], ["As", 0.1151, 0.875, 0.2266], ["As", 0.385, 0.625, 0.2266], ["As", 0.6151, 0.375, 0.2266], ["As", 0.885, 0.125, 0.2266], ["As", 0.6151, 0.875, 0.2266], ["As", 0.885, 0.625, 0.2266], ["Ga", 0.0, 0.25, 0.1812], ["In", 0.25, 0.0, 0.1812], ["Ga", 0.0, 0.75, 0.1812], ["In", 0.25, 0.5, 0.1812], ["Ga", 0.5, 0.25, 0.1812], ["In", 0.75, 0.0, 0.1812], ["Ga", 0.5, 0.75, 0.1812], ["In", 0.75, 0.5, 0.1812], ["As", 0.1151, 0.125, 0.1359], ["As", 0.385, 0.375, 0.1359], ["As", 0.1151, 0.625, 0.1359], ["As", 0.385, 0.875, 0.1359], ["As", 0.6151, 0.125, 0.1359], ["As", 0.885, 0.375, 0.1359], ["As", 0.6151, 0.625, 0.1359], ["As", 0.885, 0.875, 0.1359], ["Ga", 0.002, 0.9992, 0.0887], ["In", 0.254, 0.2465, 0.0872], ["Ga", 0.0068, 0.496, 0.0916], ["In", 0.2462, 0.7517, 0.0914], ["Ga", 0.4946, 0.0135, 0.0909], ["In", 0.7545, 0.2479, 0.0876], ["Ga", 0.498, 0.4995, 0.0909], ["In", 0.7459, 0.7578, 0.0915], ["As", 0.1395, 0.3979, 0.0439], ["As", 0.3935, 0.1304, 0.0362], ["As", 0.1094, 0.8695, 0.0423], ["As", 0.3993, 0.6407, 0.0512], ["As", 0.6104, 0.3728, 0.0426], ["As", 0.9046, 0.1341, 0.0393], ["As", 0.6431, 0.9219, 0.0498], ["As", 0.8863, 0.6281, 0.0494], ["Ga", 0.0052, 0.297, 0.0014], ["In", 0.2899, 0.9496, 0.0059], ["Ga", 0.0126, 0.7137, 0.9997], ["In", 0.2647, 0.5462, 0.9925], ["Ga", 0.5425, 0.255, 0.9812], ["In", 0.7428, 0.0605, 0.9903], ["Ga", 0.5089, 0.8042, 0.0175], ["In", 0.7632, 0.496, 0.0058], ["Al", 0.4413, 0.0134, 0.6571], ["N", 0.5689, 0.9474, 0.6332], ["O", 0.8578, 0.7956, 0.5293], ["N", 0.4843, 0.9345, 0.5524], ["O", 0.6055, 0.7588, 0.9669], ["N", 0.7867, 0.3454, 0.6851], ["Si", 0.4836, 0.8171, 0.7952], ["O", 0.8752, 0.0536, 0.5928], ["Si", 0.8587, 0.6593, 0.9135], ["N", 0.1244, 0.6308, 0.9715], ["O", 0.1965, 0.7819, 0.6132], ["N", 0.7136, 0.1495, 0.6389], ["O", 0.5592, 0.7296, 0.8221], ["N", 0.3414, 0.3387, 0.831], ["N", 0.7265, 0.7183, 0.8998], ["O", 0.3086, 0.9648, 0.9065], ["O", 0.9404, 0.0248, 0.7984], ["O", 0.4747, 0.7383, 0.8963], ["Al", 0.4628, 0.8089, 0.5139], ["Al", 0.8774, 0.8938, 0.6845], ["O", 0.7301, 0.0709, 0.7756], ["Al", 0.483, 0.2024, 0.7425], ["Si", 0.6734, 0.2384, 0.5967], ["Al", 0.6668, 0.5746, 0.7877], ["Al", 0.99, 0.0112, 0.6226], ["N", 0.9348, 0.0418, 0.6759], ["N", 0.6426, 0.157, 0.9492], ["O", 0.4107, 0.7894, 0.6149], ["N", 0.1694, 0.2794, 0.7826], ["O", 0.1091, 0.1868, 0.4785], ["O", 0.3591, 0.0417, 0.6124], ["N", 0.1407, 0.1935, 0.703], ["N", 0.4256, 0.5704, 0.9636], ["Al", 0.1396, 0.2906, 0.6571], ["N", 0.5041, 0.1494, 0.7964], ["O", 0.8119, 0.6423, 0.78], ["Al", 0.646, 0.607, 0.5924], ["Al", 0.3908, 0.559, 0.5529], ["O", 0.9307, 0.8816, 0.8707], ["Si", 0.0801, 0.7861, 0.7083], ["Al", 0.2519, 0.9262, 0.6246], ["Al", 0.0532, 0.2851, 0.7434], ["Al", 0.048, 0.7703, 0.6152], ["O", 0.1801, 0.7004, 0.8231], ["Al", 0.6299, 0.1276, 0.6884], ["N", 0.0003, 0.8018, 0.6671], ["O", 0.2326, 0.5304, 0.5698], ["Al", 0.9811, 0.7119, 0.5317], ["O", 0.7789, 0.92, 0.9436], ["N", 0.5424, 0.605, 0.7571], ["Al", 0.1572, 0.6103, 0.7802], ["N", 0.1201, 0.9141, 0.7309], ["Al", 0.1648, 0.9278, 0.9085], ["Al", 0.2969, 0.9137, 0.7308], ["Al", 0.8972, 0.4944, 0.7773], ["N", 0.6519, 0.5511, 0.4578], ["N", 0.7211, 0.9628, 0.5524], ["O", 0.78, 0.8812, 0.6434], ["Al", 0.2533, 0.1863, 0.7422], ["Al", 0.0728, 0.6819, 0.9238], ["N", 0.4723, 0.1328, 0.8836], ["Al", 0.2453, 0.3738, 0.5706], ["Al", 0.3871, 0.048, 0.805], ["N", 0.7165, 0.5483, 0.5442], ["N", 0.0362, 0.3051, 0.9413], ["O", 0.4217, 0.3274, 0.4825], ["O", 0.1166, 0.7817, 0.5271], ["N", 0.3177, 0.0502, 0.7542], ["N", 0.7311, 0.0714, 0.8621], ["Al", 0.7008, 0.4278, 0.6496], ["N", 0.3587, 0.704, 0.5322], ["Al", 0.0867, 0.0475, 0.693], ["N", 0.5896, 0.1922, 0.5577], ["Si", 0.677, 0.8265, 0.9305], ["N", 0.2851, 0.4112, 0.929], ["N", 0.8198, 0.8437, 0.7329], ["O", 0.7622, 0.5483, 0.6253], ["Al", 0.7315, 0.0018, 0.6121], ["O", 0.9987, 0.2239, 0.5615], ["N", 0.1363, 0.4165, 0.8683], ["N", 0.4922, 0.5557, 0.6047], ["O", 0.6665, 0.984, 0.7035], ["Si", 0.6952, 0.368, 0.7271], ["Al", 0.4728, 0.2473, 0.8411], ["N", 0.975, 0.2847, 0.6455], ["O", 0.278, 0.1101, 0.836], ["Al", 0.8871, 0.3844, 0.9343], ["O", 0.1365, 0.3821, 0.5297], ["Si", 0.8451, 0.7775, 0.7777], ["N", 0.9916, 0.9996, 0.5109], ["O", 0.1903, 0.4268, 0.6824], ["O", 0.3274, 0.9227, 0.6766], ["Al", 0.6473, 0.854, 0.6704], ["O", 0.9242, 0.2041, 0.7354], ["Al", 0.7119, 0.8079, 0.5431], ["Al", 0.045, 0.7721, 0.8482], ["O", 0.861, 0.3575, 0.9873], ["Al", 0.2998, 0.4497, 0.8694], ["Al", 0.7403, 0.3943, 0.8352], ["O", 0.5995, 0.3537, 0.6179], ["N", 0.2444, 0.94, 0.5603], ["O", 0.5878, 0.0692, 0.4809], ["N", 0.7926, 0.3274, 0.8962], ["Al", 0.4508, 0.6681, 0.6451], ["Al", 0.5974, 0.6591, 0.8676], ["Al", 0.4563, 0.7125, 0.9495], ["Al", 0.2672, 0.8215, 0.8149], ["Al", 0.9125, 0.5605, 0.6141], ["N", 0.1235, 0.6631, 0.7264], ["N", 0.3527, 0.7815, 0.7657], ["O", 0.955, 0.4419, 0.5786], ["N", 0.2807, 0.5173, 0.7716], ["Al", 0.8627, 0.1875, 0.6734], ["O", 0.0102, 0.8972, 0.5854], ["N", 0.362, 0.312, 0.7387], ["O", 0.5599, 0.8927, 0.7658], ["Al", 0.2486, 0.7768, 0.5596], ["O", 0.4321, 0.5127, 0.8826], ["Al", 0.6993, 0.9358, 0.7552], ["Si", 0.2941, 0.3752, 0.7814], ["N", 0.617, 0.2972, 0.8479], ["N", 0.4031, 0.8976, 0.8313], ["Al", 0.9258, 0.4009, 0.683], ["N", 0.0521, 0.0016, 0.9335], ["Al", 0.8127, 0.4244, 0.5417], ["O", 0.1423, 0.7889, 0.8948], ["Al", 0.8318, 0.1984, 0.8677], ["Al", 0.8777, 0.966, 0.546], ["Al", 0.0538, 0.1503, 0.9142], ["Si", 0.4661, 0.4107, 0.6112], ["O", 0.4785, 0.1194, 0.6916], ["N", 0.6275, 0.7569, 0.5858], ["O", 0.4988, 0.5341, 0.5128], ["O", 0.1336, 0.0116, 0.6413], ["Si", 0.5255, 0.8542, 0.5963], ["N", 0.4056, 0.8797, 0.4701], ["O", 0.9782, 0.7935, 0.795], ["Si", 0.9338, 0.2994, 0.5947], ["O", 0.6651, 0.5404, 0.8414], ["O", 0.614, 0.7396, 0.5054], ["Si", 0.5535, 0.5988, 0.7061], ["Si", 0.6263, 0.5901, 0.5062], ["Si", 0.4266, 0.4609, 0.9309], ["N", 0.8963, 0.3669, 0.4942], ["O", 0.8442, 0.5351, 0.9378], ["Al", 0.6392, 0.3022, 0.9055], ["Al", 0.3429, 0.4285, 0.6951], ["Al", 0.929, 0.9008, 0.9261], ["O", 0.9672, 0.1509, 0.8721], ["Al", 0.3235, 0.1118, 0.8892], ["N", 0.6262, 0.2454, 0.7269], ["O", 0.8856, 0.4438, 0.8302], ["Al", 0.6088, 0.0718, 0.9009], ["O", 0.3667, 0.1375, 0.5344], ["Al", 0.085, 0.5208, 0.5524], ["Al", 0.4578, 0.2597, 0.5327], ["N", 0.0015, 0.6511, 0.5836], ["N", 0.3956, 0.835, 0.9774], ["Si", 0.3631, 0.0218, 0.5608], ["O", 0.4026, 0.3692, 0.6516], ["O", 0.1444, 0.9074, 0.8254], ["O", 0.98, 0.5288, 0.6608], ["N", 0.9775, 0.6368, 0.879], ["Al", 0.8614, 0.1395, 0.7772], ["Al", 0.0891, 0.5269, 0.7019], ["N", 0.4013, 0.3765, 0.5659], ["N", 0.9381, 0.753, 0.9462], ["N", 0.1973, 0.205, 0.898], ["O", 0.5828, 0.9206, 0.9088], ["Si", 0.1636, 0.3427, 0.9153], ["N", 0.4045, 0.5804, 0.6933], ["N", 0.74, 0.4381, 0.7696], ["O", 0.6247, 0.4769, 0.6942], ["Al", 0.0498, 0.93, 0.7847], ["Al", 0.6587, 0.1585, 0.8154], ["Al", 0.0131, 0.5034, 0.8494], ["Al", 0.1015, 0.9307, 0.5394], ["Al", 0.2031, 0.2461, 0.8387], ["Al", 0.3853, 0.6242, 0.7506], ["O", 0.0323, 0.5516, 0.798], ["O", 0.7674, 0.8594, 0.808], ["N", 0.9944, 0.4286, 0.7323], ["O", 0.81, 0.237, 0.8139], ["O", 0.1938, 0.2928, 0.6091], ["Al", 0.0361, 0.2769, 0.5136], ["N", 0.7921, 0.3152, 0.5836], ["Al", 0.8349, 0.9639, 0.8399], ["N", 0.5293, 0.3622, 0.9386], ["Al", 0.6016, 0.0482, 0.5333], ["Al", 0.4412, 0.8871, 0.8874], ["N", 0.5837, 0.7106, 0.675], ["O", 0.0168, 0.5796, 0.5065]]}, "structure_after_r2scan": {"lattice_angstrom": [[11.782, 0.0, 0.0], [0.0, 11.782, 0.0], [0.0, 0.0, 32.502]], "sites_fractional": [["Ga", 0.0172, 0.0482, 0.4603], ["In", 0.2603, 0.2554, 0.454], ["Ga", 0.9639, 0.4835, 0.4606], ["In", 0.2735, 0.7651, 0.4523], ["Ga", 0.4815, 0.9908, 0.4478], ["In", 0.7739, 0.2738, 0.4507], ["Ga", 0.4939, 0.4634, 0.4548], ["In", 0.7004, 0.7038, 0.4346], ["As", 0.1121, 0.3839, 0.4135], ["As", 0.3722, 0.1214, 0.4048], ["As", 0.1071, 0.8777, 0.4153], ["As", 0.3826, 0.6086, 0.4108], ["As", 0.6074, 0.3497, 0.406], ["As", 0.8893, 0.1276, 0.4083], ["As", 0.6076, 0.8748, 0.4021], ["As", 0.8881, 0.6188, 0.4085], ["Ga", 0.0053, 0.2554, 0.3638], ["In", 0.2388, 0.989, 0.3632], ["Ga", 0.0034, 0.7523, 0.3642], ["In", 0.245, 0.4992, 0.3631], ["Ga", 0.4909, 0.2369, 0.3602], ["In", 0.7519, 0.9994, 0.3624], ["Ga", 0.4921, 0.7416, 0.3617], ["In", 0.7439, 0.4906, 0.3636], ["As", 0.1151, 0.125, 0.3172], ["As", 0.385, 0.375, 0.3172], ["As", 0.1151, 0.625, 0.3172], ["As", 0.385, 0.875, 0.3172], ["As", 0.6151, 0.125, 0.3172], ["As", 0.885, 0.375, 0.3172], ["As", 0.6151, 0.625, 0.3172], ["As", 0.885, 0.875, 0.3172], ["Ga", 0.0, 0.0, 0.2719], ["In", 0.25, 0.25, 0.2719], ["Ga", 0.0, 0.5, 0.2719], ["In", 0.25, 0.75, 0.2719], ["Ga", 0.5, 0.0, 0.2719], ["In", 0.75, 0.25, 0.2719], ["Ga", 0.5, 0.5, 0.2719], ["In", 0.75, 0.75, 0.2719], ["As", 0.1151, 0.375, 0.2266], ["As", 0.385, 0.125, 0.2266], ["As", 0.1151, 0.875, 0.2266], ["As", 0.385, 0.625, 0.2266], ["As", 0.6151, 0.375, 0.2266], ["As", 0.885, 0.125, 0.2266], ["As", 0.6151, 0.875, 0.2266], ["As", 0.885, 0.625, 0.2266], ["Ga", 0.0, 0.25, 0.1812], ["In", 0.25, 0.0, 0.1812], ["Ga", 0.0, 0.75, 0.1812], ["In", 0.25, 0.5, 0.1812], ["Ga", 0.5, 0.25, 0.1812], ["In", 0.75, 0.0, 0.1812], ["Ga", 0.5, 0.75, 0.1812], ["In", 0.75, 0.5, 0.1812], ["As", 0.1151, 0.125, 0.1359], ["As", 0.385, 0.375, 0.1359], ["As", 0.1151, 0.625, 0.1359], ["As", 0.385, 0.875, 0.1359], ["As", 0.6151, 0.125, 0.1359], ["As", 0.885, 0.375, 0.1359], ["As", 0.6151, 0.625, 0.1359], ["As", 0.885, 0.875, 0.1359], ["Ga", 0.9973, 0.0019, 0.0886], ["In", 0.2505, 0.2506, 0.0871], ["Ga", 0.0034, 0.4976, 0.0914], ["In", 0.2416, 0.7569, 0.092], ["Ga", 0.4929, 0.0149, 0.0904], ["In", 0.7504, 0.2517, 0.087], ["Ga", 0.4974, 0.4988, 0.0918], ["In", 0.7442, 0.7591, 0.0916], ["As", 0.1334, 0.3993, 0.0433], ["As", 0.3881, 0.1327, 0.0357], ["As", 0.0997, 0.8694, 0.0427], ["As", 0.3952, 0.6406, 0.0543], ["As", 0.602, 0.3726, 0.042], ["As", 0.8958, 0.133, 0.0389], ["As", 0.6374, 0.9189, 0.0491], ["As", 0.8777, 0.6242, 0.05], ["Ga", 0.9958, 0.2966, 0.0015], ["In", 0.2778, 0.9542, 0.0064], ["Ga", 0.999, 0.7123, 0.0], ["In", 0.2555, 0.5581, 0.9972], ["Ga", 0.5269, 0.249, 0.9818], ["In", 0.7304, 0.0556, 0.9897], ["Ga", 0.4984, 0.8015, 0.019], ["In", 0.7529, 0.4963, 0.0042], ["Al", 0.4242, 0.0062, 0.6577], ["N", 0.5531, 0.9418, 0.6338], ["O", 0.8437, 0.7912, 0.5294], ["N", 0.4703, 0.93, 0.553], ["O", 0.586, 0.7567, 0.9676], ["N", 0.7722, 0.3385, 0.6849], ["Si", 0.4614, 0.8093, 0.7962], ["O", 0.8604, 0.0495, 0.5936], ["Si", 0.8398, 0.6532, 0.9139], ["N", 0.1123, 0.6305, 0.9724], ["O", 0.1813, 0.777, 0.6133], ["N", 0.6979, 0.1442, 0.6394], ["O", 0.5195, 0.713, 0.8243], ["N", 0.3306, 0.3353, 0.8307], ["N", 0.7065, 0.7067, 0.901], ["O", 0.2899, 0.9584, 0.9072], ["O", 0.922, 0.0171, 0.7994], ["O", 0.4436, 0.7365, 0.8982], ["Al", 0.4501, 0.8046, 0.5142], ["Al", 0.8612, 0.8881, 0.6851], ["O", 0.7131, 0.0619, 0.7768], ["Al", 0.469, 0.1972, 0.7428], ["Si", 0.6595, 0.2332, 0.597], ["Al", 0.6515, 0.5635, 0.7878], ["Al", 0.9743, 0.0056, 0.6232], ["N", 0.9183, 0.0363, 0.6764], ["N", 0.628, 0.1526, 0.949], ["O", 0.3972, 0.7829, 0.6152], ["N", 0.1561, 0.2755, 0.7827], ["O", 0.0997, 0.1829, 0.4788], ["O", 0.344, 0.0355, 0.6128], ["N", 0.1245, 0.1884, 0.7035], ["N", 0.4101, 0.5677, 0.9641], ["Al", 0.1242, 0.2845, 0.6574], ["N", 0.4883, 0.1431, 0.7966], ["O", 0.795, 0.6343, 0.7802], ["Al", 0.6328, 0.6024, 0.5928], ["Al", 0.3784, 0.5544, 0.5528], ["O", 0.9126, 0.8735, 0.8708], ["Si", 0.062, 0.7792, 0.7089], ["Al", 0.2352, 0.9215, 0.6246], ["Al", 0.0373, 0.2788, 0.7441], ["Al", 0.033, 0.7654, 0.6154], ["O", 0.1626, 0.6941, 0.8239], ["Al", 0.613, 0.1192, 0.6884], ["N", 0.9834, 0.7948, 0.6674], ["O", 0.2189, 0.5268, 0.5705], ["Al", 0.9668, 0.707, 0.5318], ["O", 0.7606, 0.9127, 0.9435], ["N", 0.5274, 0.5969, 0.7573], ["Al", 0.141, 0.6041, 0.781], ["N", 0.1017, 0.9074, 0.7314], ["Al", 0.1469, 0.921, 0.9111], ["Al", 0.279, 0.9069, 0.7312], ["Al", 0.8808, 0.4859, 0.7775], ["N", 0.644, 0.5493, 0.4583], ["N", 0.7072, 0.9578, 0.5534], ["O", 0.7634, 0.8764, 0.6442], ["Al", 0.2381, 0.1812, 0.7424], ["Al", 0.0557, 0.6752, 0.9244], ["N", 0.4555, 0.1215, 0.8841], ["Al", 0.2317, 0.37, 0.5712], ["Al", 0.3687, 0.0435, 0.8048], ["N", 0.7041, 0.5439, 0.5447], ["N", 0.0255, 0.3058, 0.9414], ["O", 0.4129, 0.3219, 0.4828], ["O", 0.1018, 0.7773, 0.5276], ["N", 0.2981, 0.0438, 0.7545], ["N", 0.7163, 0.0635, 0.8631], ["Al", 0.6871, 0.4233, 0.6497], ["N", 0.3454, 0.6995, 0.532], ["Al", 0.07, 0.0421, 0.6939], ["N", 0.5747, 0.1865, 0.5588], ["Si", 0.6588, 0.8174, 0.9298], ["N", 0.2769, 0.4096, 0.9244], ["N", 0.8042, 0.8364, 0.7333], ["O", 0.7485, 0.5437, 0.6257], ["Al", 0.7162, 0.9964, 0.6126], ["O", 0.9854, 0.2191, 0.5613], ["N", 0.1243, 0.4086, 0.8664], ["N", 0.479, 0.5508, 0.6048], ["O", 0.6483, 0.9762, 0.7047], ["Si", 0.6808, 0.3605, 0.7268], ["Al", 0.4575, 0.2382, 0.8422], ["N", 0.9601, 0.2783, 0.6455], ["O", 0.2628, 0.1091, 0.8361], ["Al", 0.8742, 0.3787, 0.9349], ["O", 0.1237, 0.3784, 0.5302], ["Si", 0.8278, 0.7691, 0.7779], ["N", 0.9777, 0.9954, 0.5111], ["O", 0.1756, 0.4209, 0.6829], ["O", 0.3099, 0.9157, 0.677], ["Al", 0.631, 0.8481, 0.6711], ["O", 0.9089, 0.197, 0.7367], ["Al", 0.6984, 0.8035, 0.5435], ["Al", 0.0272, 0.7663, 0.8489], ["O", 0.8506, 0.3545, 0.9883], ["Al", 0.2907, 0.448, 0.8678], ["Al", 0.724, 0.3867, 0.8372], ["O", 0.5864, 0.3499, 0.6177], ["N", 0.2301, 0.9342, 0.5608], ["O", 0.5776, 0.0656, 0.4818], ["N", 0.7782, 0.3219, 0.8969], ["Al", 0.4366, 0.6618, 0.6454], ["Al", 0.5462, 0.6284, 0.8678], ["Al", 0.4364, 0.7123, 0.9514], ["Al", 0.2478, 0.8161, 0.8155], ["Al", 0.8988, 0.5552, 0.6144], ["N", 0.1074, 0.657, 0.7269], ["N", 0.3337, 0.7754, 0.7659], ["O", 0.9409, 0.4365, 0.5789], ["N", 0.2659, 0.5125, 0.7726], ["Al", 0.8457, 0.1817, 0.673], ["O", 0.9952, 0.8928, 0.5857], ["N", 0.3479, 0.3067, 0.7385], ["O", 0.5455, 0.8794, 0.7678], ["Al", 0.2341, 0.7706, 0.5597], ["O", 0.4303, 0.5156, 0.8818], ["Al", 0.6823, 0.9269, 0.7562], ["Si", 0.2804, 0.3701, 0.7813], ["N", 0.6018, 0.287, 0.8498], ["N", 0.3832, 0.8946, 0.8311], ["Al", 0.9111, 0.3942, 0.6831], ["N", 0.0328, 0.9967, 0.9346], ["Al", 0.8007, 0.4199, 0.5416], ["O", 0.1232, 0.7839, 0.8956], ["Al", 0.8166, 0.1915, 0.8685], ["Al", 0.8638, 0.9624, 0.5466], ["Al", 0.0396, 0.1462, 0.9152], ["Si", 0.4527, 0.4061, 0.6111], ["O", 0.462, 0.1122, 0.692], ["N", 0.6134, 0.7522, 0.586], ["O", 0.4873, 0.5309, 0.5127], ["O", 0.1173, 0.0061, 0.6421], ["Si", 0.5109, 0.8487, 0.5968], ["N", 0.3945, 0.8782, 0.4706], ["O", 0.9606, 0.7859, 0.7953], ["Si", 0.92, 0.2933, 0.5946], ["O", 0.6432, 0.5288, 0.841], ["O", 0.6005, 0.7362, 0.5058], ["Si", 0.5388, 0.5923, 0.7065], ["Si", 0.6153, 0.5868, 0.5066], ["Si", 0.4143, 0.4585, 0.9317], ["N", 0.886, 0.3624, 0.4943], ["O", 0.8302, 0.5291, 0.9392], ["Al", 0.6261, 0.2944, 0.9073], ["Al", 0.3283, 0.422, 0.6947], ["Al", 0.9105, 0.8945, 0.9261], ["O", 0.9538, 0.1504, 0.873], ["Al", 0.3061, 0.1046, 0.8893], ["N", 0.6117, 0.238, 0.7263], ["O", 0.8689, 0.437, 0.8306], ["Al", 0.5933, 0.0638, 0.9014], ["O", 0.352, 0.1327, 0.5351], ["Al", 0.0713, 0.5164, 0.553], ["Al", 0.4445, 0.2543, 0.5331], ["N", 0.9872, 0.646, 0.5839], ["N", 0.3773, 0.8297, 0.9821], ["Si", 0.3485, 0.0161, 0.5611], ["O", 0.3895, 0.3638, 0.6514], ["O", 0.1255, 0.9007, 0.8255], ["O", 0.965, 0.5222, 0.6611], ["N", 0.9611, 0.6293, 0.8795], ["Al", 0.8438, 0.1325, 0.778], ["Al", 0.0736, 0.5205, 0.7021], ["N", 0.3876, 0.3729, 0.5659], ["N", 0.9217, 0.7467, 0.9465], ["N", 0.1837, 0.2003, 0.8992], ["O", 0.5647, 0.913, 0.9085], ["Si", 0.1527, 0.34, 0.9142], ["N", 0.39, 0.574, 0.6934], ["N", 0.7255, 0.4297, 0.7692], ["O", 0.6104, 0.4708, 0.6943], ["Al", 0.031, 0.9229, 0.7851], ["Al", 0.643, 0.1505, 0.8166], ["Al", 0.9975, 0.4962, 0.8493], ["Al", 0.0872, 0.9259, 0.5396], ["Al", 0.1882, 0.2456, 0.8394], ["Al", 0.3703, 0.6178, 0.751], ["O", 0.0158, 0.5446, 0.7979], ["O", 0.7493, 0.8501, 0.8081], ["N", 0.9788, 0.4218, 0.7325], ["O", 0.792, 0.2292, 0.8148], ["O", 0.1798, 0.2893, 0.6097], ["Al", 0.0246, 0.2724, 0.5136], ["N", 0.7783, 0.3091, 0.5835], ["Al", 0.8159, 0.9545, 0.8401], ["N", 0.5163, 0.3591, 0.9396], ["Al", 0.5883, 0.0433, 0.5341], ["Al", 0.4223, 0.8838, 0.8869], ["N", 0.5684, 0.7047, 0.6757], ["O", 0.0031, 0.5746, 0.5071]]}, "definitions": "The barrier for holes is the channel's valence edge less the insulator's, and that for electrons is the insulator's conduction edge less the channel's. By our own rule, the glass's valence edge passes over one filled level for every 20 anions, which in oxides usually puts it 0.2 to 0.7 eV under the highest, and with nitrogen can put it further. Its conduction edge passes over up to as many empty levels that are spread over fewer than ten atoms.", "run_times": ["r²SCAN and HSE06 on the channel's crystal in our DFT code (8 atoms): 279 s on 16 vCPUs (AMD EPYC).", "melt, quench and vibrations of the glass with PET-MAD, 6 runs (137 atoms): 1,323 to 1,389 s each on 4 vCPUs (Intel Xeon).", "r²SCAN relaxation of the glass in our DFT code, 6 runs (137 atoms): 91 to 356 s each on 16 vCPUs (AMD EPYC, Intel Xeon).", "levels of the glass in our DFT code, once with HSE06 and twice with dielectric-dependent PBE0, 6 runs (137 atoms): 165 to 398 s each on 16 vCPUs (AMD EPYC, Intel Xeon).", "melt and quench of the insulator on the channel with PET-MAD, 10 runs (280 atoms): 693 to 2,501 s each on 16 vCPUs (AMD EPYC, Intel Xeon).", "r²SCAN relaxation of the stack in our DFT code, 10 runs (280 atoms): 294 to 865 s each on 16 vCPUs (AMD EPYC, Intel Xeon)."]}